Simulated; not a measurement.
{"formula": "Bi2ZnSnO6", "space_group": "P2_1/c", "property": "lattice thermal conductivity", "of": {"temperature_K": 600}, "method": {"name": "the phonons' Boltzmann equation with three-phonon, four-phonon and isotope scattering, and wave-like tunnelling between branches, on forces from r²SCAN", "program": "The DFT code, phono3py 4.13 and FourPhonon 1.3, with our own scripts for the force constants", "known_error": "In our tests near 300 K, some in PBEsol, crystals that were too anharmonic for this method or had imaginary modes came out at 0.3 to 4 times the measured value."}, "notes": ["The crystal is taken as perfectly ordered, and any mixing of its elements on one kind of site, as in a solid solution, would usually lower the conductivity, and greatly if their masses differ widely.", "An element's sites are numbered in the order in which the structure lists them.", "Wavevectors q are in the reciprocal axes of the conventional cell.", "The vibrations are calculated without spin–orbit coupling, which can shift them with such heavy atoms.", "The remaining notes are on the crystal's structure and ground state.", "With spin–orbit coupling a gap in r²SCAN is usually too narrow, so it needn't be nearer the real one than the gap without."], "caution": "Some of these results are doubtful; see the notes after them.", "structure": {"cell": {"a": 5.516, "b": 5.886, "c": 9.616, "beta": 124.58}, "sites": [["Bi", "4e", 0.2416, 0.0473, 0.751], ["Zn", "2a", 0, 0, 0], ["Sn", "2d", 0.5, 0, 0.5], ["O", "4e", 0.1352, 0.183, 0.4501], ["O", "4e", 0.2743, 0.6958, 0.4482], ["O", "4e", 0.3656, 0.036, 0.2506]], "relaxed_in": "r²SCAN", "starting_structure": "a calculated one from the Alexandria database"}, "values": {"conductivity_W_per_m_K": null}, "ground_state": {"method": "r²SCAN", "program": "dft", "energy_above_hull_meV_per_atom": 72, "magnetic_order": "none"}, "notes_on_the_results": {"notes": ["The conductivity isn't settled, since at 600 K the calculated widths of its phonons are on average 26.4% of their frequencies, counting none as over 100%, and we trust this perturbation theory only up to 8%. Without four-phonon scattering, whose calculated rates are unsure once they are so high, the mean width would be 12.0%. The fitted force constants give no imaginary phonon.", "The solution itself came to 1.06 W/(m K), as a mean over directions. That and the figures below may be far off, and count as no values. In our tests, crystals that were too anharmonic mostly came out at 0.4 to 0.9 times their measured conductivities, but CuI at 4 times. The force constants were fitted to the forces in 70 randomly displaced supercells, with Born charges found by perturbation theory with r²SCAN.", "By direction, the solution came to 1.02 W/(m K) along a, 0.95 along b and 1.13 along c, and its principal values are 0.95, 1.01 and 1.22. The lowest lies along b.", "The heat capacity is 3.07 MJ/(m³ K). In displacements as large as classical thermal motion's, the cubic forces are 22% of the harmonic ones. The strongest bonds set that figure, which says little of a loosely held atom. Over all the modes, most of which carry little heat, the phonons' widths are on average 26.4% of their frequencies, and would be 12.0% without four-phonon scattering. Four-phonon collisions make 43% of the scattering of those that carry the heat.", "Half of the heat is carried by phonons below 125 cm⁻¹, and nine tenths below 476, in a spectrum that reaches 603. Half is carried by free paths of over 0.24 nm, in modes that hold 9.3% of the heat capacity. Half is carried by phonons that are faster than 1.6 km/s, and half by those that live longer than 0.16 ps. These medians follow whichever modes still carry the heat, so more scattering can raise them.", "By frequency, in steps of 100 cm⁻¹ from zero, the shares of the heat are 44, 18, 13, 6, 12 and 6%. By branch, counted from the lowest at each wavevector, the first 6 carry 12, 14, 2, 1, 3 and 3%, and the other 54 together 65%.", "These are the 8 modes with the largest shares of the heat on this mesh of 315 wavevectors, each with its number of equivalent wavevectors, its frequency, speed and lifetime, and their joint share: branch 1 at q = (0, 0, 1/5), ×2, 23 cm⁻¹, 2.7 km/s, 8.7 ps, 6.0%; branch 2 at q = (0, 0, 1/5), ×2, 24 cm⁻¹, 2.7 km/s, 5.2 ps, 3.6%; branch 2 at q = (0, 1/7, 1/5), ×4, 28 cm⁻¹, 2.2 km/s, 1.9 ps, 1.5%; branch 1 at q = (1/9, 0, 0), ×2, 19 cm⁻¹, 2.4 km/s, 2.5 ps, 1.3%; branch 2 at q = (1/9, 1/7, 0), ×4, 29 cm⁻¹, 2.4 km/s, 1.1 ps, 1.0%; branch 2 at q = (1/9, 1/7, −1/5), ×4, 28 cm⁻¹, 2.4 km/s, 1.1 ps, 1.0%; branch 1 at q = (1/9, 0, −1/5), ×2, 17 cm⁻¹, 2.2 km/s, 2.1 ps, 0.9%; branch 2 at q = (1/9, 0, −1/5), ×2, 17 cm⁻¹, 2.3 km/s, 1.8 ps, 0.8%. The modes nearest Γ also stand for the longer waves that the mesh misses, so their shares, and those of the lowest frequencies, depend on the mesh. The four-phonon rates are sampled at random, so the lifetime and share of a mode that is scattered mostly that way can be far off.", "It would be 28% higher without four-phonon scattering, the same with one isotope of each element, and the same by relaxation times. Tunnelling between modes gives 81% of it, or 0.86 W/(m K), which is left out of the shares of the heat above. In grains of 100 nm, whose walls scatter every phonon, it is 1.06 W/(m K), or 100% as much. That includes 0.86 W/(m K) of tunnelling, which was calculated again with the walls' scattering added to the modes' widths. Of the heat in those grains, tunnelling aside, half is carried below 134 cm⁻¹ and nine tenths below 478, and the lowest three branches carry 26%. With tunnelling, the conductivity within such a grain is 1.02 W/(m K) along a, 0.95 along b and 1.13 along c. Tunnelling isn't calculated again for the mean values without four-phonon scattering and with one isotope of each element, but is held at 0.86 W/(m K).", "By the fitted force constants, the lowest optical mode at Γ is 24 cm⁻¹, with 56% of its kinetic energy on O (27% on O2 and 25% on O1), 29% on Bi and 12% on Sn; and the lowest mode of the waves that double the cell, at q = (1/2, 0, 0), is 30 cm⁻¹, with 81% of its kinetic energy on Bi and 15% on O (11% on O2). Under 40 cm⁻¹ the fit can be off by tens of cm⁻¹, and can hide a weak instability. A mode can be low because its atoms are heavy, so these shares needn't show which atom is held most loosely.", "At 600 K its phonons are strongly damped. Heat then also shifts their frequencies, which is left out, and can change the value by a third or more.", "In its harmonic spectrum, by frozen waves, a mode at Γ or on the zone's boundary is too soft, beside the calculation's noise, to be sure of its frequency or that it's real.", "The remaining notes are on the crystal's structure and ground state.", "Without spin–orbit coupling, a wide gap in r²SCAN of an oxide of Bi is typically within about 10% of the measured edge of absorption."]}, "run_times": {"this_property": ["Drawing of randomly displaced supercells: 2 s on 4 vCPUs (Intel Xeon).", "r²SCAN single point, 74 runs: from 7 s (60 atoms, 6 k-points) to 37 s (100 atoms, 6 k-points) on 16 vCPUs, summing to 21 min.", "r²SCAN DFPT permittivity and Born charges with their ground state (20 atoms, 36 k-points, further k-points of its own for the field's response): 18 s on 16 vCPUs (Intel Xeon).", "phono3py and FourPhonon, phonon Boltzmann transport with three-phonon scattering and randomly sampled four-phonon processes, after a fit of force constants to given forces (20 atoms, 315 three-phonon q-points): 6.1 min on 16 vCPUs (Intel Xeon).", "Together these used 7.4 vCPU-hours."]}}